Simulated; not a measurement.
{"material": "amorphous Nb₂O₅", "defect": "Ga in place of Nb", "method": "These results are calculated by density functional theory, in the hybrid HSE06 unless a key names another functional. The film is modelled by 6 periodic cells, with no surface, which were chosen from 8 for a low energy and a wide gap. First the learned potential PET-MAD-S 1.6 quenched them from the melt at about 60 K/ps, with springs to keep hot anions from pairing. r²SCAN then aged each by keeping whichever of over 100 local disturbances lowered it, and r²SCAN+rVV10 relaxed it to zero stress. Plain r²SCAN then relaxed its atoms once more. Each site is a random Nb atom of a cell. The film only relaxes about the defect, and isn't melted or annealed with it, so an impurity that was there during growth may be bonded otherwise. Our plane-wave PAW DFT code relaxed each charge at fixed volume and spin, first in r²SCAN (500 eV) from distorted starts and from the neighbouring charges' structures, and then in HSE06 (450 eV) from the best of those, at Γ. Spin–orbit coupling and zero-point motion are left out. Charged cells have Kumagai and Oba's correction, and vertical levels that of Gake et al., both in our own code, with the film's dielectric constants from perturbation theory in r²SCAN, at Γ in one to three of its cells.", "known_error": "In our tests, mostly on vacancies, H and main-group guests in oxides and nitrides, a site's thermodynamic level in HSE06 moved by 0.05 eV in VASP at the same structures (root mean square), by 0.2 in a cell four times as large, and by 0.2 with 60% more starts, which moved a mean of six sites by 0.1. Most hardly moved, and a few by 1 eV or more. Those starts moved HSE06's vertical levels by 0.4 eV, and formation energies in both HSE06 and r²SCAN by 0.2, apart from two sites in Si₃N₄. Where we compared them, HSE06's gaps of such cells lay from about 1.5 eV under measured ones (SiO₂ and AlN) to about 1 over (Nb₂O₅), so whether a level near an edge is in a real film's gap isn't settled.", "check_against_measurements": "In HSE06, eleven vertical levels in amorphous oxides were 0.9 eV from measured absorption, photoemission and detrapping energies (root mean square), which misses our bar of 0.6, though an absorption also has the attraction that these leave out. The error in a change was 1.2 eV, against 2.1 for predicting none. HSE06's thermodynamic levels in two silicate glasses failed against redox potentials in melts: under 80% of pairs were in order, and changes were worse than predicting none. A melt compensates each charge and these cells don't, and the errors follow the defect's charge, by about 1 eV for each unit.", "warnings": ["Some of these results are doubtful; see the notes after them."], "definitions": "A level is the Fermi level at which two relaxed charges are equal in energy, whatever barrier lies between them. A vertical level keeps the atoms of its first charge, and has no attraction between electron and hole. Each method's edges are its own highest filled and lowest empty levels of the same cell with nothing added. They can be tail states, and they and the film's own traps can lie on the miscoordinated atoms that a fast quench leaves. U is the level at which a charge gains an electron less that at which it loses one. It is given only at sites where every carrier is on or beside the defect, and the spin on the Ga changes in both steps with no bond between anions made or broken, so its mean needn't be the difference of the mean levels. A carrier counts as spread if under about half of it lies in a sphere of 15 atoms' volume. So small a cell can't hold a shallow, hydrogen-like state. A state with no unpaired electron is spin-restricted. Each method has its own state of each charge, which is the lowest that it found, except that one with a spread carrier has to be 0.7 eV lower to count, and one with a carrier trapped elsewhere 0.5 eV. Charges that weren't tried can be lower, as the film itself can trap further carriers. A bond is any contact within 0.45 Å of the covalent radii's sum that no third atom bridges at over 80°. Formation energies have the Fermi level at the method's own valence edge, and exchange atoms with α-Ga and bcc Nb. They leave out what the glass itself gained, where undoing the defect shows a gain. If the Ga held all the change, its formal valence would be the charge plus 5. An atom's spin or share is that in its Voronoi cell.", "charges_tried": ["0", "−1", "−2", "−3", "−4"], "site": "2 of 6", "place_angstrom": [6.58, 2.56, 7.84], "bonds_of_the_Nb_that_was_there_in_r2scan": "O at 1.77, O at 1.93, O at 2.00, O at 2.05, O at 2.14, O at 2.28 Å", "the_host_cells_atoms_by_number_of_bonds_in_r2scan": {"Nb": {"4": 1, "5": 5, "6": 20, "7": 4}, "O": {"2": 50, "3": 23, "4": 2}}, "structure_before_relaxing_made_from_the_r2scan_host": {"lattice_angstrom": [[11.391, -0.51, 0.042], [-0.488, 11.584, 0.526], [0.043, 0.534, 10.915]], "positions_angstrom": {"Nb1": [5.26, 10.96, 2.83], "Nb2": [8.76, 9.0, 11.28], "Nb3": [1.95, 8.01, 8.81], "Nb4": [6.69, 5.4, 1.23], "Nb5": [4.83, 7.76, 6.17], "Nb6": [0.37, 0.76, 4.22], "Nb7": [-0.12, 10.13, 8.88], "Nb8": [10.24, 8.6, 3.94], "Nb9": [6.65, 6.08, 8.39], "Nb10": [3.52, 9.68, 0.13], "Nb11": [10.43, 5.07, 1.25], "Nb12": [1.67, 3.04, 1.54], "Nb13": [6.79, 10.19, 5.58], "Nb14": [8.67, 8.37, 7.57], "Nb15": [6.38, 10.34, 8.86], "Nb16": [2.92, 10.44, 4.98], "Nb17": [9.64, 4.57, 8.52], "Nb18": [7.45, 6.84, 4.54], "Nb19": [3.63, 2.32, 9.85], "Nb20": [2.87, 5.06, 4.37], "Nb21": [8.82, 2.01, 4.93], "Nb22": [0.56, 8.46, 0.79], "Nb23": [5.5, 2.83, 3.35], "Nb24": [8.36, 11.47, 2.32], "Nb25": [11.1, 1.34, 9.71], "Nb26": [10.67, 5.27, 5.07], "Nb27": [3.59, 5.12, 7.64], "Nb28": [3.33, 1.75, 6.16], "Nb29": [3.07, 6.44, 1.17], "O30": [2.12, 3.67, 3.23], "O31": [10.57, 5.36, 3.07], "O32": [6.5, 6.59, 6.31], "O33": [5.41, 2.52, 9.53], "O34": [3.23, 4.17, 9.18], "O35": [8.13, 2.49, 6.68], "O36": [4.93, 9.71, 1.4], "O37": [3.04, 1.72, 8.12], "O38": [1.25, 2.47, 10.36], "O39": [4.11, 1.92, 4.41], "O40": [6.8, 0.62, 8.24], "O41": [-0.38, 12.03, 8.93], "O42": [7.72, 4.2, 8.6], "O43": [3.11, 11.46, 6.59], "O44": [9.39, 8.85, 9.34], "O45": [6.4, 5.88, 10.19], "O46": [10.06, 7.05, 0.84], "O47": [3.05, 3.86, 6.32], "O48": [1.02, 10.76, 4.89], "O49": [2.6, 4.69, 0.88], "O50": [3.16, 7.76, 10.23], "O51": [10.87, 7.31, 5.12], "O52": [7.07, 10.4, 3.59], "O53": [5.46, 1.19, 2.3], "O54": [9.95, 3.49, 4.77], "O55": [3.2, 8.7, 5.53], "O56": [7.1, 2.83, 4.18], "O57": [0.13, 9.07, 2.55], "O58": [0.27, 8.11, 9.55], "O59": [9.91, 10.48, 4.14], "O60": [1.52, 9.55, 7.83], "O61": [5.31, 2.24, 6.65], "O62": [1.63, 9.46, -0.65], "O63": [8.53, 4.79, 1.21], "O64": [10.33, 0.9, 5.34], "O65": [8.23, 8.64, 5.63], "O66": [2.51, 8.48, 1.42], "O67": [8.92, 9.64, 1.8], "O68": [7.43, 10.2, 10.33], "O69": [8.78, 7.67, 3.35], "O70": [0.76, 1.55, 2.6], "O71": [7.28, 0.09, 0.97], "O72": [0.87, 6.56, 0.96], "O73": [1.09, 5.4, 5.1], "O74": [6.99, 8.11, 8.61], "O75": [4.61, 4.4, 3.96], "O76": [5.0, 10.75, 4.81], "O77": [10.25, 2.72, 8.81], "O78": [8.63, 6.44, 7.97], "O79": [8.7, 5.75, 5.27], "O80": [7.81, 10.2, 7.48], "O81": [2.1, 6.42, 7.87], "O82": [5.89, 3.76, 1.67], "O83": [7.66, 0.34, 5.22], "O84": [1.57, 1.62, 5.44], "O85": [11.38, 3.4, 1.16], "O86": [4.6, 9.93, 9.5], "O87": [5.85, 8.23, 4.63], "O88": [6.75, 5.88, 3.15], "O89": [10.29, 5.29, 10.01], "O90": [3.28, 10.69, 3.16], "O91": [3.26, 12.01, 11.03], "O92": [10.66, 4.99, 7.04], "O93": [3.22, 2.21, 0.83], "O94": [5.49, 4.56, 7.73], "O95": [4.72, 6.9, 8.0], "O96": [9.01, 1.27, 3.03], "O97": [2.77, 6.39, 3.11], "O98": [7.49, 7.8, 11.74], "O99": [4.89, 6.36, 1.27], "O100": [3.78, 6.2, 5.74], "O101": [10.0, 0.47, 0.26], "O102": [10.79, 9.83, 10.94], "O103": [10.41, 9.2, 7.25], "O104": [5.49, 9.49, 6.96], "Ga105": [6.58, 2.56, 7.84]}}, "gap_in_hse06_ev": 4.24, "gap_in_r2scan_ev": 3.14, "levels": [{"charges": "0/−1", "above_valence_edge_in_hse06_ev": 2.66, "below_conduction_edge_in_hse06_ev": 1.58, "above_valence_edge_in_r2scan_ev": 1.73, "notes_on_hse06": ["Here the spin changes on the atoms beside the Ga, and hardly on the Ga itself."]}, {"charges": "−1/−2", "above_valence_edge_in_hse06_ev": 1.34, "below_conduction_edge_in_hse06_ev": 2.91, "above_valence_edge_in_r2scan_ev": 0.56, "notes_on_hse06": ["Here the spin changes on the atoms beside the Ga, and hardly on the Ga itself."]}, {"charges": "−2/−3", "above_valence_edge_in_hse06_ev": 3.99, "below_conduction_edge_in_hse06_ev": 0.26, "above_valence_edge_in_r2scan_ev": 3.17, "notes_on_hse06": ["Here a carrier lies mainly on the film's atoms beyond the defect's first neighbours at charge −3, in a trap that the film has anyway or that the defect made."]}, {"charges": "−3/−4", "above_valence_edge_in_hse06_ev": 4.4, "below_conduction_edge_in_hse06_ev": -0.16, "above_valence_edge_in_r2scan_ev": 3.67, "notes_on_hse06": ["Here it lies above the conduction edge, so charge −4 is at best metastable.", "Here a carrier lies mainly on the film's atoms beyond the defect's first neighbours at charge −3, in a trap that the film has anyway or that the defect made."]}, {"charges": "0/−2", "above_valence_edge_in_hse06_ev": 2.0, "below_conduction_edge_in_hse06_ev": 2.24, "above_valence_edge_in_r2scan_ev": 1.15}], "vertical_levels": [{"from_charge": "−1", "to_charge": "−2", "above_valence_edge_in_hse06_ev": 3.32, "below_conduction_edge_in_hse06_ev": 0.92}, {"from_charge": "−4", "to_charge": "−3", "above_valence_edge_in_hse06_ev": 1.54, "below_conduction_edge_in_hse06_ev": 2.7}], "states_in_hse06": [{"charge": "0", "unpaired_electrons": 0, "carriers": "on or beside the defect", "lowest_of_the_charges_tried_at_fermi_levels": "below 2.00 eV", "formation_energy_in_r2scan_ev": 5.65, "bonds_of_the_added_Ga": "O at 1.89, O at 1.93, O at 1.94, O at 1.95, O at 2.04 Å", "new_bonds_between_anions": ["O39–O61 at 1.44 Å"], "unpaired_electrons_tried_in_either_method": [0, 2], "starts": {"HSE06": 2, "r²SCAN": 20}, "largest_force_ev_per_angstrom": 0.022, "relaxed_positions_of_atoms_that_moved_over_0.15_angstrom": {"Nb1": [5.19, 11.14, 2.84], "Nb3": [2.15, 8.01, 8.7], "Nb4": [6.61, 5.66, 1.21], "Nb5": [4.65, 7.71, 6.06], "Nb11": [10.33, 5.15, 1.17], "Nb12": [1.54, 2.97, 1.41], "Nb19": [3.87, 2.27, 9.85], "Nb20": [2.73, 4.84, 4.38], "Nb21": [8.84, 1.92, 5.06], "Nb23": [5.81, 3.08, 3.3], "Nb24": [8.16, 11.57, 2.23], "Nb25": [10.93, 1.34, 9.68], "Nb26": [10.58, 5.18, 4.95], "Nb27": [3.2, 5.01, 7.64], "Nb28": [3.4, 1.67, 6.36], "Nb29": [2.94, 6.37, 1.24], "O32": [6.32, 6.57, 6.34], "O33": [5.56, 2.7, 9.44], "O34": [2.95, 3.84, 9.0], "O35": [8.22, 2.28, 6.71], "O36": [4.92, 9.76, 1.59], "O37": [3.15, 1.44, 8.18], "O38": [0.92, 2.4, 10.63], "O39": [5.17, 2.05, 5.55], "O40": [6.65, 0.53, 8.14], "O42": [7.65, 4.25, 8.28], "O43": [3.2, 11.48, 6.4], "O45": [6.71, 5.87, 10.22], "O47": [2.83, 3.73, 6.25], "O52": [7.0, 10.47, 3.45], "O53": [5.21, 1.43, 2.83], "O55": [3.25, 8.61, 5.06], "O56": [7.46, 2.93, 4.09], "O58": [0.43, 8.32, 9.68], "O59": [10.04, 10.35, 4.35], "O60": [1.54, 9.66, 7.95], "O61": [5.24, 2.8, 6.78], "O62": [1.71, 9.74, -0.41], "O64": [10.5, 0.92, 5.31], "O71": [6.97, 0.5, 1.13], "O75": [4.54, 4.16, 4.09], "O81": [1.83, 6.25, 8.05], "O82": [6.08, 3.83, 1.63], "O83": [7.8, 0.23, 5.09], "O84": [1.8, 1.54, 5.32], "O86": [4.65, 9.86, 9.67], "O90": [3.19, 10.94, 3.1], "O91": [3.61, 12.08, 11.09], "O93": [3.2, 2.29, 0.62], "O94": [4.92, 5.49, 8.21], "O95": [3.78, 8.01, 7.7], "O96": [9.19, 1.14, 2.93], "O97": [2.92, 6.22, 3.13], "O99": [4.86, 6.36, 1.11], "O100": [3.69, 6.09, 5.84], "O101": [9.59, 0.46, -0.01], "Ga105": [6.76, 2.46, 7.91]}}, {"charge": "−1", "unpaired_electrons": 1, "carriers": "on or beside the defect", "formation_energy_in_r2scan_ev": 7.38, "correction_included_in_hse06_ev": 0.11, "bonds_of_the_added_Ga": "O at 1.89, O at 1.89, O at 1.93, O at 1.98, O at 2.02 Å", "atoms_with_most_spin": [{"atom": "O61", "spin": 0.76, "from_the_added_atom_angstrom": 1.9, "bonds": "Ga at 1.89, Nb at 2.13 Å"}, {"atom": "O39", "spin": 0.2, "from_the_added_atom_angstrom": 3.7, "bonds": "Nb at 1.88, Nb at 2.00 Å"}], "other_minima": [{"uncorrected_energy_over_this_in_hse06_ev": 0.17, "unpaired_electrons": 1, "carriers": "some trapped elsewhere in the film"}, {"uncorrected_energy_over_this_in_hse06_ev": 0.27, "unpaired_electrons": 1}], "unpaired_electrons_tried_in_either_method": [1], "starts": {"HSE06": 4, "r²SCAN": 17}, "largest_force_ev_per_angstrom": 0.046, "relaxed_positions_of_atoms_that_moved_over_0.15_angstrom": {"Nb1": [5.21, 11.1, 2.81], "Nb3": [2.1, 7.99, 8.67], "Nb5": [4.65, 7.74, 6.09], "Nb19": [3.86, 2.27, 9.8], "Nb20": [2.8, 4.89, 4.35], "Nb23": [5.65, 2.92, 3.44], "Nb24": [8.2, 11.51, 2.26], "Nb25": [10.93, 1.35, 9.68], "Nb27": [3.17, 5.01, 7.63], "Nb28": [3.43, 1.65, 6.29], "O32": [6.3, 6.61, 6.34], "O33": [5.56, 2.7, 9.46], "O34": [2.96, 3.9, 9.05], "O35": [8.2, 2.32, 6.68], "O36": [4.91, 9.69, 1.58], "O37": [3.15, 1.49, 8.19], "O38": [0.92, 2.47, 10.59], "O39": [4.66, 2.0, 4.91], "O40": [6.68, 0.54, 8.18], "O42": [7.61, 4.25, 8.31], "O45": [6.65, 5.87, 10.25], "O47": [2.82, 3.77, 6.26], "O50": [3.0, 7.64, 10.22], "O53": [5.29, 1.37, 2.47], "O55": [3.25, 8.65, 5.07], "O56": [7.31, 2.87, 4.13], "O58": [0.39, 8.3, 9.67], "O59": [10.04, 10.37, 4.32], "O61": [5.15, 2.7, 6.97], "O62": [1.72, 9.69, -0.45], "O64": [10.48, 0.95, 5.31], "O71": [7.07, 0.31, 1.01], "O74": [6.86, 8.02, 8.59], "O81": [1.78, 6.25, 7.98], "O82": [5.98, 3.87, 1.77], "O83": [7.78, 0.25, 5.14], "O84": [1.78, 1.54, 5.32], "O86": [4.64, 9.85, 9.67], "O88": [6.68, 6.02, 3.19], "O90": [3.21, 10.9, 3.1], "O91": [3.61, 12.08, 11.11], "O93": [3.16, 2.23, 0.63], "O94": [4.9, 5.52, 8.18], "O95": [3.74, 8.06, 7.7], "O96": [9.12, 1.17, 2.97], "O100": [3.64, 6.14, 5.85], "O101": [9.66, 0.46, 0.05], "Ga105": [6.77, 2.45, 7.9]}}, {"charge": "−2", "unpaired_electrons": 0, "lowest_of_the_charges_tried_at_fermi_levels": "above 2.00 eV and below 3.99 eV", "formation_energy_in_r2scan_ev": 7.95, "correction_included_in_hse06_ev": 0.32, "bonds_of_the_added_Ga": "O at 1.83, O at 1.91, O at 1.95, O at 1.99, O at 2.07 Å", "unpaired_electrons_tried_in_either_method": [0, 2], "starts": {"HSE06": 3, "r²SCAN": 13}, "largest_force_ev_per_angstrom": 0.033, "relaxed_positions_of_atoms_that_moved_over_0.15_angstrom": {"Nb3": [2.12, 8.03, 8.66], "Nb5": [4.63, 7.81, 6.06], "Nb6": [0.5, 0.84, 4.25], "Nb8": [10.2, 8.6, 3.8], "Nb16": [3.02, 10.61, 4.84], "Nb19": [3.77, 2.3, 9.77], "Nb27": [3.14, 5.08, 7.64], "Nb28": [3.6, 1.75, 6.22], "O32": [6.26, 6.65, 6.35], "O33": [5.47, 2.68, 9.38], "O34": [2.9, 4.0, 9.08], "O35": [8.23, 2.36, 6.72], "O38": [1.05, 2.46, 10.5], "O42": [7.56, 4.24, 8.31], "O45": [6.6, 5.84, 10.25], "O47": [2.88, 3.81, 6.28], "O48": [1.14, 10.83, 4.82], "O50": [3.0, 7.61, 10.22], "O51": [10.78, 7.31, 4.99], "O53": [5.56, 1.31, 2.24], "O55": [3.25, 8.82, 5.12], "O58": [0.38, 8.27, 9.63], "O61": [5.26, 2.44, 6.67], "O62": [1.72, 9.63, -0.52], "O69": [8.63, 7.7, 3.42], "O74": [6.86, 8.01, 8.61], "O75": [4.58, 4.35, 4.11], "O76": [5.08, 10.86, 4.72], "O81": [1.73, 6.33, 7.94], "O83": [7.8, 0.25, 5.2], "O86": [4.62, 9.86, 9.66], "O88": [6.64, 5.98, 3.19], "O89": [10.12, 5.25, 9.95], "O90": [3.34, 10.93, 3.05], "O91": [3.51, 12.1, 11.06], "O94": [4.9, 5.46, 8.14], "O95": [3.78, 8.02, 7.74], "O100": [3.6, 6.23, 5.82], "O101": [9.88, 0.39, 0.18], "Ga105": [6.68, 2.43, 7.83]}}, {"charge": "−3", "unpaired_electrons": 1, "carriers": "some trapped elsewhere in the film", "lowest_of_the_charges_tried_at_fermi_levels": "above 3.99 eV", "formation_energy_in_r2scan_ev": 11.12, "correction_included_in_hse06_ev": 0.49, "bonds_of_the_added_Ga": "O at 1.84, O at 1.91, O at 1.95, O at 2.00, O at 2.08 Å", "atoms_with_most_spin": [{"atom": "Nb12", "spin": 0.61, "from_the_added_atom_angstrom": 6.8, "bonds": "O at 1.94, O at 1.94, O at 1.96, O at 2.06, O at 2.07, O at 2.28 Å"}], "other_minima": [{"uncorrected_energy_over_this_in_hse06_ev": 0.11, "unpaired_electrons": 1}, {"uncorrected_energy_over_this_in_hse06_ev": 1.1, "unpaired_electrons": 1, "carriers": "on or beside the defect"}], "unpaired_electrons_tried_in_either_method": [1], "starts": {"HSE06": 4, "r²SCAN": 18}, "largest_force_ev_per_angstrom": 0.035, "relaxed_positions_of_atoms_that_moved_over_0.15_angstrom": {"Nb1": [5.49, 11.01, 2.72], "Nb3": [2.21, 8.1, 8.7], "Nb4": [6.54, 5.46, 1.31], "Nb5": [4.56, 7.92, 5.98], "Nb6": [0.51, 0.87, 4.25], "Nb8": [10.12, 8.6, 3.79], "Nb11": [10.3, 5.08, 1.1], "Nb12": [1.6, 3.02, 1.39], "Nb16": [3.11, 10.92, 4.77], "Nb17": [9.53, 4.5, 8.41], "Nb18": [7.32, 6.84, 4.65], "Nb20": [2.76, 4.94, 4.36], "Nb23": [5.47, 2.68, 3.41], "Nb24": [8.54, 11.42, 2.42], "Nb26": [10.58, 5.28, 4.87], "Nb27": [3.16, 5.14, 7.64], "Nb28": [3.52, 1.73, 6.32], "O30": [2.05, 3.77, 3.14], "O32": [6.29, 6.66, 6.36], "O33": [5.44, 2.67, 9.38], "O34": [2.95, 4.03, 9.06], "O39": [4.13, 1.5, 4.24], "O42": [7.55, 4.24, 8.28], "O43": [3.27, 11.51, 6.68], "O45": [6.64, 5.82, 10.25], "O47": [2.85, 3.88, 6.29], "O48": [1.22, 10.93, 4.76], "O51": [10.76, 7.33, 4.98], "O52": [7.22, 10.36, 3.56], "O53": [5.68, 1.25, 2.15], "O55": [3.3, 9.05, 5.18], "O56": [7.06, 2.67, 4.24], "O58": [0.42, 8.28, 9.66], "O61": [5.21, 2.47, 6.62], "O62": [1.69, 9.68, -0.52], "O67": [9.05, 9.54, 1.87], "O69": [8.59, 7.66, 3.41], "O71": [7.48, 0.02, 0.97], "O75": [4.49, 4.14, 4.16], "O76": [5.18, 10.87, 4.67], "O81": [1.77, 6.38, 8.04], "O82": [5.85, 3.83, 1.82], "O83": [7.86, 0.23, 5.22], "O84": [1.72, 1.68, 5.4], "O88": [6.61, 5.92, 3.23], "O89": [10.14, 5.25, 9.94], "O90": [3.44, 10.96, 2.97], "O91": [3.5, 12.08, 11.01], "O92": [10.54, 4.86, 6.99], "O94": [4.94, 5.44, 8.13], "O95": [3.83, 7.98, 7.76], "O97": [2.96, 6.36, 3.15], "O100": [3.62, 6.29, 5.8]}}, {"charge": "−4", "unpaired_electrons": 0, "carriers": "on or beside the defect", "formation_energy_in_r2scan_ev": 14.79, "correction_included_in_hse06_ev": 0.81, "bonds_of_the_added_Ga": "O at 2.05, O at 2.16 Å", "other_minima": [{"uncorrected_energy_over_this_in_hse06_ev": -0.36, "unpaired_electrons": 0, "carriers": "some trapped elsewhere in the film"}, {"uncorrected_energy_over_this_in_hse06_ev": -0.31, "unpaired_electrons": 2, "carriers": "some trapped elsewhere in the film"}, {"uncorrected_energy_over_this_in_hse06_ev": -0.21, "unpaired_electrons": 2, "carriers": "some away from the defect"}, {"uncorrected_energy_over_this_in_hse06_ev": 0.14, "unpaired_electrons": 0, "carriers": "some trapped elsewhere in the film"}], "unpaired_electrons_tried_in_either_method": [0, 2], "starts": {"HSE06": 5, "r²SCAN": 31}, "largest_force_ev_per_angstrom": 0.033, "relaxed_positions_of_atoms_that_moved_over_0.15_angstrom": {"Nb1": [5.63, 11.1, 2.79], "Nb3": [2.22, 8.22, 8.76], "Nb4": [6.64, 5.31, 1.37], "Nb5": [4.58, 7.99, 5.97], "Nb7": [-0.24, 9.97, 8.7], "Nb8": [10.17, 8.62, 3.58], "Nb10": [3.68, 9.72, 0.51], "Nb11": [10.31, 5.06, 0.76], "Nb12": [1.51, 3.14, 1.72], "Nb14": [8.54, 8.27, 7.57], "Nb15": [6.22, 10.2, 8.88], "Nb16": [3.07, 10.89, 4.63], "Nb17": [9.45, 4.28, 8.12], "Nb18": [7.3, 6.92, 4.61], "Nb19": [3.47, 2.25, 9.91], "Nb20": [2.74, 5.14, 4.49], "Nb21": [8.86, 2.13, 5.07], "Nb22": [0.64, 8.36, 0.57], "Nb23": [5.39, 2.6, 3.8], "Nb24": [8.69, 11.49, 2.41], "Nb25": [11.0, 1.11, 9.51], "Nb26": [10.55, 5.32, 4.65], "Nb27": [3.05, 5.11, 7.75], "Nb28": [3.48, 1.64, 6.18], "O30": [1.85, 3.77, 3.42], "O31": [10.57, 5.42, 2.86], "O32": [6.28, 6.7, 6.33], "O33": [5.2, 2.65, 9.93], "O34": [2.79, 4.01, 9.18], "O35": [8.82, 2.8, 6.75], "O36": [5.33, 9.76, 1.42], "O37": [3.36, 1.68, 8.04], "O38": [1.31, 1.82, 9.78], "O39": [3.8, 1.36, 3.99], "O40": [6.37, 0.34, 8.31], "O41": [-0.8, 11.83, 8.68], "O42": [7.49, 4.34, 8.22], "O44": [9.29, 8.7, 9.31], "O45": [6.57, 5.74, 10.3], "O46": [10.07, 7.01, 0.66], "O47": [2.84, 3.91, 6.34], "O48": [1.2, 10.9, 4.68], "O49": [2.68, 4.59, 1.09], "O50": [3.06, 7.34, 10.21], "O51": [10.79, 7.43, 4.79], "O52": [7.31, 10.48, 3.65], "O53": [5.73, 1.31, 2.35], "O54": [10.07, 3.48, 4.52], "O55": [3.31, 9.03, 5.09], "O56": [7.21, 2.79, 4.29], "O57": [0.18, 9.03, 2.29], "O59": [10.04, 10.48, 4.02], "O60": [1.41, 9.73, 7.82], "O61": [5.15, 2.35, 5.77], "O62": [1.97, 9.21, -0.64], "O66": [2.65, 8.37, 1.47], "O67": [9.1, 9.56, 1.78], "O69": [8.57, 7.74, 3.37], "O71": [7.57, 0.13, 1.02], "O73": [1.0, 5.66, 5.04], "O74": [6.82, 7.95, 8.64], "O75": [4.37, 4.14, 3.99], "O76": [5.19, 10.97, 4.71], "O77": [10.45, 2.72, 8.8], "O81": [1.78, 6.46, 7.99], "O82": [5.97, 3.8, 1.99], "O83": [7.85, 0.39, 5.36], "O86": [4.63, 9.67, 9.9], "O87": [5.86, 8.42, 4.58], "O88": [6.57, 6.0, 3.23], "O89": [10.0, 5.1, 9.89], "O90": [3.56, 10.77, 2.82], "O92": [10.49, 4.89, 6.87], "O93": [2.74, 2.09, 0.79], "O94": [4.83, 5.48, 8.17], "O95": [3.75, 8.16, 7.71], "O96": [9.21, 1.29, 3.01], "O100": [3.63, 6.31, 5.84], "O101": [10.19, 0.43, 0.3], "O102": [10.9, 9.78, 10.75], "O103": [10.29, 8.93, 7.15], "Ga105": [7.1, 1.98, 9.51]}}], "notes_on_the_results": {"warnings": ["A later check found that this learned potential's quench tends to leave Nb₂O₅ too open. We haven't tested how that affects the defects."]}}